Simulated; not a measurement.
{"formula": "LaIn0.125Sc0.875O3", "space_group": "Pnma", "property": "random alloy", "of": {"alloy": "LaIn1-xScxO3", "x": 0.875}, "method": {"name": "r²SCAN on a special quasirandom cell of 120 atoms, at 0 K and without the entropy of mixing; the gap is HSE06's without spin–orbit coupling, self-consistent on one k-point, plus what a dense mesh adds in the end members, and with degenerate band edges averaged", "program": "The DFT code, and icet 4.0 for the arrangement", "known_error": "In our tests on seven alloys with a gap and no moments, whose interaction parameters were between 0 and 0.25 eV, those lay 0.03 eV from measured or fitted values on average, usually above."}, "notes": ["In our tests two codes' mixing energies differed by up to 1.3 meV per atom, which here would be 0.06 eV in the interaction parameter.", "The cell holds only 3 In atoms, so it is a rough stand-in for a random alloy.", "The distances are means over each shared site's 6 nearest atoms."], "structure": {"cell": {"a": 5.815, "b": 8.116, "c": 5.685}, "sites": [["La", "4c", 0.0453, 0.25, 0.4886], [{"In": 0.125, "Sc": 0.875}, "4a", 0, 0, 0], ["O", "4c", 0.4662, 0.25, 0.5997], ["O", "8d", 0.2034, 0.553, 0.7032]], "relaxed_in": "r²SCAN", "starting_structure": "one between the relaxed LaInO3 and LaScO3, both begun in the structure of LaInO3, which is a measured one from the Crystallography Open Database"}, "values": {"band_gap_eV": null, "end_members_gaps_in_this_structure_eV": {"LaInO3": 4.31, "LaScO3": 5.85}, "mixing_energy_meV_per_atom": 0.5, "interaction_parameter_eV_per_shared_site": 0.024, "formation_energy_eV_per_atom": -3.703, "density_g_per_cm3": 5.96, "volume_Å3_per_atom": 13.41, "volume_above_vegards_law_percent": 0.0, "mean_nearest_neighbour_distances_Å": {"In–O": 2.16, "Sc–O": 2.11}}, "ground_state": {"method": "r²SCAN", "program": "dft", "energy_above_hull_meV_per_atom": 1}, "notes_on_the_results": {"notes": ["Its gap in HSE06 has no value. Taken as they stand, this cell's levels give 5.97 eV, but that is 0.3 eV above the line between the end members' gaps, and so small a cell probably lacks the clusters that would narrow it.", "The structure is the supercell's average, in LaInO3's symmetry, and the atoms lie up to 0.06 Å from its sites. A learned potential took the relaxation's first steps, and DFT finished it.", "The formation energy is relative to double hcp La, hcp Sc (ferromagnetic in r²SCAN, unlike the real metal; the moments lower that metal by about 40 meV per Sc atom), tetragonal In and O₂ molecules."]}, "run_times": {"this_property": ["r²SCAN single point (20 atoms, 36 k-points, spin-polarised): 3 s on one H100 GPU.", "r²SCAN single point (20 atoms, 150 k-points): 24 s on 4 vCPUs (Intel Xeon 6975P-C).", "r²SCAN relaxation (20 atoms, 36 k-points, 6 steps): 4 s on one H100 GPU.", "r²SCAN single point with band energies, 2 runs (20 atoms, 36 k-points): 9 s (bands at 4 k-points) and 50 s (bands at 72 k-points) on 4 vCPUs (Intel Xeon).", "The learned potential PET-MAD, first guess at the structure, which DFT may not use (20 atoms): 13 s on 4 vCPUs (Intel Xeon).", "r²SCAN single point, 5 runs (20 atoms): from 12 s (36 k-points, spin-polarised) to 50 s (150 k-points) on 4 vCPUs, summing to 2.0 min.", "r²SCAN relaxation, 3 runs (20 atoms): from 8 s (24 k-points, 2 steps) to 12 s (24 k-points, 6 steps) on 4 vCPUs (AMD EPYC), summing to 32 s.", "r²SCAN relaxation (120 atoms, 2×2×2 k-mesh, 4 steps): 1.7 min on 16 vCPUs (Intel Xeon).", "r²SCAN single point with band energies, 2 runs: 11 s (20 atoms, 36 k-points, bands at 72 k-points) and 79 s (120 atoms, 1 k-point, bands at 7 k-points) on 16 vCPUs (Intel Xeon).", "r²SCAN single point with band energies, 4 runs (20 atoms): from 10 s (6 k-points, bands at 5 k-points) to 24 s (36 k-points, bands at 15 k-points) on 4 vCPUs (Intel Xeon), summing to 73 s.", "The learned potential PET-MAD, relaxations of the shaken end members, with the choice of their supercell (120 atoms): 44 s on 4 vCPUs (Intel Xeon).", "HSE06 single point with band energies, 4 runs (20 atoms, bands at 5 k-points): from 20 s (24 k-points) to 49 s (6 k-points) on 16 vCPUs (Intel Xeon), summing to 2.0 min.", "icet and the learned potential PET-MAD, search for a special quasirandom structure, and its relaxation to start DFT from (120 atoms): 39 s on 4 vCPUs (Intel Xeon).", "r²SCAN+SOC single point with band energies (20 atoms, 6 k-points, bands at 5 k-points): 7 s on 16 vCPUs (Intel Xeon).", "r²SCAN+SOC single point with band energies (20 atoms, 6 k-points, bands at 5 k-points): 26 s on 4 vCPUs (Intel Xeon).", "HSE06 single point with unfolded bands (120 atoms, 1 k-point, bands at 4 k-points): 41 min on 16 vCPUs (Intel Xeon).", "Together these used 13 vCPU-hours and 6 s of an H100.", "Its runs, timed or not, include those on its pure end members."]}}